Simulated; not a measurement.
{"formula": "K2Pb(OH)6", "space_group": "R-3", "property": "point defect", "of": {"defect": "H vacancy"}, "method": {"name": "r²SCAN supercell at one k-point, searched from several starting structures in PBEsol, corrected for its size, and set against HSE06's band edges", "program": "VASP 6.6.1, with our DFT code for the band edges and the permittivity, and pydefect 0.10.1 for the correction"}, "notes": ["Charges from +3 to −1 were calculated, in a supercell of 105 atoms whose images lie 11.0 Å apart. There, at one mean-value k-point, away from Γ, VASP relaxed ten defect structures with PBEsol, and then, with r²SCAN, the best at each charge that the defect held. A relaxation stops, often at its first step in the second functional, once it is predicted to gain under 4 meV more in the first or 8 meV in the second, and that gain is counted. One that runs out of steps may have up to 50 meV left. The size correction (after Kumagai and Oba) uses a static permittivity of 7.0 to 7.9 by axis.", "Only the nearest neighbours are listed, so longer bonds may be left out.", "The remaining notes are on the crystal's structure and ground state.", "The gap in r²SCAN is typically 20 to 30% too narrow, by our tests."], "caution": "Some of these results are doubtful; see the notes after them.", "structure": {"cell": {"a": 6.641, "c": 12.839}, "sites": [["K", "6c", 0, 0, 0.2875], ["Pb", "3a", 0, 0, 0], ["O", "18f", 0.0293, 0.4472, 0.762], ["H", "18f", 0.0018, 0.449, 0.1953]], "relaxed_in": "r²SCAN", "starting_structure": "a calculated one from the Materials Project"}, "values": {"stable_charges": null, "transition_levels": null, "formation_energy_with_fermi_level_at_valence_band_top_eV": null, "formation_energy_with_fermi_level_in_mid_gap_eV": null}, "ground_state": {"method": "r²SCAN", "program": "our DFT code", "energy_above_hull_meV_per_atom": 0, "magnetic_order": "none"}, "notes_on_the_results": {"notes": ["The band edges are HSE06's, by our DFT code, 3.8 eV apart. Aligned by the mean electrostatic potential, HSE06's valence-band top lies 0.69 eV below r²SCAN's, and its conduction-band bottom 0.31 eV above r²SCAN's, whose gap is 2.79 eV with the supercell's settings. These values leave out spin–orbit coupling, which hardly changes the ground state's gap. Unless it is said below, a deep level stays put while those edges move, so its depth changes by that edge's shift.", "The defect's levels aren't settled, since at a charge of +3 a run didn't finish or didn't settle.", "The study goes on without counting those runs of the defect, so none of the numbers below is settled. That leaves no calculated state at a charge of +3, though one there may be stable. It may lie far lower, so any formation energy below may be far too high, and any charge beyond those that were calculated is a guess. As the Fermi level rises through the gap, the defect's charge goes from +2 to +1, then 0, then −1. (+2/+1) lies 1.26 eV above the valence-band top and 2.53 eV below the conduction-band bottom. (+1/0) lies 1.98 eV above the valence-band top and 1.82 eV below the conduction-band bottom. (0/−1) lies 2.20 eV above the valence-band top and 1.59 eV below the conduction-band bottom. A missing state could only deepen the acceptor level.", "At a charge of −1, its nearest O (at first 0.98 Å away) moves about 0.25 Å outwards. At a charge of 0, with one unpaired electron and 86% of the atoms' spin on one O, its nearest O (at first 0.98 Å away) moves about 0.05 Å outwards. At a charge of +1, one O atom nearby moves 1.0 Å towards the site, and then has 1 H at 1.01 Å. At a charge of +2, with one unpaired electron and 95% of the atoms' spin on two O, one O atom nearby moves 1.4 Å, into the empty site, and then has 1 O at 1.33 Å.", "Formation energy, not settled: 1.54 eV with the Fermi level in mid-gap (−1.62 eV at the valence-band top and 0.04 eV at the conduction-band bottom), with a chemical potential, counted from the element at 0 K, of −1.31 eV for H, in equilibrium with solid KOH·H₂O from the Materials Project, solid PbO from the Materials Project and solid KOH from the Materials Project. By these energies the crystal can't form from H₂ and O₂ at 1000 K and 1 bar (−0.71 eV for H and −1.10 eV for O), so the growth that needs the least of those gases is taken, whether or not it is the best. Under the conditions that favour it least, it costs 0.13 eV more. Where the energy is below zero, the defect would form until it had moved the Fermi level.", "At a charge of −1 the defect can capture a hole from the valence-band top, which frees 2.20 eV. Its luminescence isn't settled, since its levels aren't, so these numbers are only for information. The atoms then move, by 4.1 amu^½ Å in mass-weighted distance, and give 1.08 eV to phonons, so the emission peaks at 1.12 eV. Of that relaxation, 0.37 eV is the correction for the cell's size, mostly for the ions' polarisation beyond it. The motion and its forces are only those within the cell. By the forces that set off that motion, the phonons' mean energy is 82 meV, and so the Huang–Rhys factor is 13. That makes the band 0.70 eV wide at half its height in the cold, and 0.73 eV at 300 K. The two states' parabolas cross 0.29 eV up, which is the classical barrier to capture without light. Any error in HSE06's gap passes into these energies.", "At a charge of +3 at least one starting structure didn't settle, or rearranged the whole cell, and is left out."], "on_the_method": {"known_error": "This sort of defect wasn't checked systematically, but donors' levels deeper than 0.1 eV were 0.4 eV from measured ones on average, and anion vacancies' 0.6 eV; formation energies were 0.5 eV off for Schottky and Frenkel pairs, nearly all in halides, and a like calculation of neutral oxygen vacancies was 0.8 eV off."}}, "run_times": {"this_property": ["Our DFT code, r²SCAN single point (15 atoms, 4×4×4 k-mesh): 5 s on 4 vCPUs (Intel Xeon).", "Our DFT code, HSE06 single point (15 atoms, 4×4×4 k-mesh): 23 s on 16 vCPUs (Intel Xeon).", "Our DFT code, r²SCAN single point with band energies (15 atoms, 5×5×5 k-mesh, bands at 4 k-points): 9 s on 4 vCPUs (Intel Xeon).", "Our DFT code, r²SCAN DFPT Γ-point phonons, permittivity and Born charges with their ground state (15 atoms, 80 k-points, further k-points of its own for the field's response): 22 s on 16 vCPUs (AMD EPYC).", "pydefect, finite-size charge corrections, 11 runs: 2 to 4 s each on 4 vCPUs, summing to 34 s.", "Its runs, timed or not, include those on the perfect crystal, and any on an element, but not those behind its hull of competing phases."]}}